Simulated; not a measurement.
{"formula": "LaYO3", "space_group": "Pnma", "property": "point defect", "of": {"defect": "Zr on Y's site"}, "method": {"name": "HSE06 supercell at one k-point, with the atoms relaxed from where r²SCAN left them after a search in PBEsol, and corrected for its size, with r²SCAN's changes of energy in a larger supercell of 200 atoms", "program": "VASP 6.6.1, with our DFT code for the band gap and the permittivities, and pydefect 0.10.1 for the correction", "known_error": "Twenty donors' levels were 0.13 eV from measured ones on average, but the eight deeper than 0.1 eV were 0.3 off and the worst 1.2; those tests had no larger supercell and no relaxation in the hybrid."}, "notes": ["Charges from +1 to −3 were calculated, in a supercell of 80 atoms whose images lie 11.8 Å apart. There, at one mean-value k-point, away from Γ, VASP relaxed 30 defect structures with PBEsol, and then, with r²SCAN, the best at each charge that the defect held. A relaxation stops, often at its first step in the second functional, once it is predicted to gain under 4 meV more in the first or 8 meV in the second, and that gain is counted. One that runs out of steps may have up to 50 meV left. The size correction (after Kumagai and Oba) uses a static permittivity of 29 to 58 by axis.", "Where Zr has a partly filled d or f shell, its levels are less sure, since its starting structures and spins come from semilocal functionals, and a hybrid too can misplace such a shell. Much of the conduction-band bottom lies on La, whose 4f levels r²SCAN misplaces, so the defect's levels are less sure than usual.", "Each charge's spin was chosen at a k-point that splits degenerate levels, and in PBEsol unless another came close there, so a higher one may be the true one. Only the nearest neighbours are listed, so longer bonds may be left out.", "The remaining notes are on the crystal's structure and ground state.", "The gap in r²SCAN is typically 20 to 30% too narrow, by our tests."], "caution": "Some of these results are doubtful; see the notes after them.", "values": {"host_band_gap_eV": 6.33, "stable_charges": [1, 0, -2, -3], "transition_levels": [{"charges": "+1/0", "above_valence_band_eV": 5.38, "below_conduction_band_eV": 0.95}, {"charges": "0/-2", "above_valence_band_eV": 5.47, "below_conduction_band_eV": 0.86}, {"charges": "-2/-3", "above_valence_band_eV": 5.59, "below_conduction_band_eV": 0.74}]}, "structure": {"cell": {"a": 6.089, "b": 8.526, "c": 5.884}, "sites": [["La", "4c", 0.049, 0.25, 0.4843], ["Y", "4a", 0, 0, 0], ["O", "4c", 0.4405, 0.25, 0.6296], ["O", "8d", 0.1937, 0.569, 0.692]], "relaxed_in": "r²SCAN", "starting_structure": "a calculated one from the Materials Project"}, "ground_state": {"method": "r²SCAN", "program": "our DFT code", "energy_above_hull_meV_per_atom": 16, "magnetic_order": "none"}, "notes_on_the_results": {"notes": ["VASP then relaxed the perfect cell and five of the defect's structures in HSE06, on the same lattice. The perfect cell's atoms moved by up to 0.02 Å, which gained 0.00 eV, and the defect's structures were given the same moves beforehand. The valence-band top is the perfect cell's highest level, moved by r²SCAN's step from its k-point to the true top. The gap of 6.33 eV is HSE06's by our DFT code on r²SCAN's structure, plus the 0.02 eV by which relaxing widened it at the cell's k-point.", "With r²SCAN, VASP also relaxed the states that are stable or nearly so in a larger supercell, of 200 atoms whose images lie 15.8 Å apart, and corrected them likewise. That changed their energies by −0.06 eV at +1, −0.07 eV at 0, −0.05 eV at −1, +0.07 eV at −2 and +0.04 eV at −3. HSE06 wasn't run in that cell, and its energies at those charges are given the same changes.", "As the Fermi level rises through the gap, the defect's charge goes from +1 to 0, then −2, then −3. (+1/0) lies 5.38 eV above the valence-band top and 0.95 eV below the conduction-band bottom. (0/−2) lies 5.47 eV above the valence-band top and 0.86 eV below the conduction-band bottom. It takes more than one electron at once (negative U), and there the charge −1 lies 0.12 eV higher. (−2/−3) lies 5.59 eV above the valence-band top and 0.74 eV below the conduction-band bottom.", "Counting from the valence-band top, the study from r²SCAN's energies, in HSE06's gap of 6.31 eV on r²SCAN's structure, has (+1/0) at 5.26 eV; (0/−2) at 5.43 eV; (−2/−3) at 5.56 eV.", "At a charge of +1, it has 6 O at 2.09 to 2.15 Å, where Y had 6 O at 2.24 to 2.29 Å. At a charge of 0, with one unpaired electron and 73% of the atoms' spin on one Zr, it has 6 O at 2.16 to 2.24 Å, where Y had 6 O at 2.24 to 2.29 Å. At a charge of −2, with one unpaired electron and 57% of the atoms' spin on one Zr, it has 6 O at 2.18 to 2.56 Å, where Y had 6 O at 2.24 to 2.29 Å, and lies 0.4 Å off the site, and one O atom has moved 1.1 Å off its site. At a charge of −3, it has 6 O at 2.19 to 2.63 Å, where Y had 6 O at 2.24 to 2.29 Å, and lies 0.4 Å off the site, and one O atom has moved 1.2 Å off its site.", "The defect's own relaxation in HSE06 gained 0.03 eV at +1, 0.02 eV at 0, 0.05 eV at −1, 0.04 eV at −2 and 0.04 eV at −3.", "The following capture's numbers are only for information, and aren't settled, since one of its two states isn't counted as stable. At a charge of −2 the defect can capture a hole from the valence-band top, which frees 5.35 eV. The atoms then move, by 12.9 amu^½ Å in mass-weighted distance, and give 0.79 eV to phonons, so the emission peaks at 4.56 eV. Of that relaxation, 0.35 eV is the correction for the cell's size, mostly for the ions' polarisation beyond it. The motion and its forces are only those within the cell. By the forces that set off that motion, the phonons' mean energy is 54 meV, and so the Huang–Rhys factor is 15. That makes the band 0.49 eV wide at half its height in the cold, and 0.55 eV at 300 K. The two states' parabolas cross 6.6 eV up, which is the classical barrier to capture without light. Any error in HSE06's gap passes into these energies. This capture is at the level (−1/−2), 5.35 eV above the valence-band top and 0.98 eV below the conduction-band bottom. That isn't among the levels above, since the state at a charge of −1 misses being stable by 0.12 eV where it comes nearest. In that state, with two unpaired electrons and 68% of the atoms' spin on one Zr, it has 6 O at 2.24 to 2.32 Å, where Y had 6 O at 2.24 to 2.29 Å.", "In r²SCAN another spin lay about as low at a charge of −3. The hybrid may not have been run with that spin, so such a charge may be more stable than it seems here.", "HSE06 often makes so wide a gap too narrow, by a few tenths of an eV or, in the widest, by over 2 eV, so levels may lie further from one edge or both than is given, and one just inside the true gap may be missed."]}, "run_times": {"this_property": ["Our DFT code, r²SCAN single point (20 atoms, 36 k-points): 6 s on 4 vCPUs (AMD EPYC 9R45).", "Our DFT code, HSE06 single point with band energies (20 atoms, 24 k-points, bands at 8 k-points): 1.9 min on 16 vCPUs (AMD EPYC).", "Our DFT code, r²SCAN single point with band energies (20 atoms, 64 k-points, bands at 4 k-points): 11 s on 4 vCPUs (AMD EPYC).", "Our DFT code, r²SCAN DFPT Γ-point phonons, permittivity and Born charges with their ground state (20 atoms, 36 k-points, further k-points of its own for the field's response): 5 s on one H100 GPU.", "pydefect, finite-size charge corrections, 43 runs: 2 to 3 s each on 4 vCPUs, summing to 1.8 min.", "Its runs, timed or not, include those on the perfect crystal, and the semilocal search for the defect's structures."]}}